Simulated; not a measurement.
{"formula": "CsI", "space_group": "Pm-3m", "property": "the electronic permittivity and Born charges in a chosen functional, on the same structure", "method": {"name": "the electrons' response, starting from the crystal as relaxed in r²SCAN+rVV10", "program": "our DFT code", "settings": {"functional": "hse06"}, "run_in": "HSE06", "as_run": ["Our DFT code calculated the response to a field by perturbation theory in HSE06, on the structure from r²SCAN+rVV10."], "by_quantity": ["birefringence: HSE06, on the structure from r²SCAN+rVV10, of the electrons alone, at long wavelengths; in size", "electronic permittivity: HSE06, on the structure from r²SCAN+rVV10", "refractive index: HSE06, on the structure from r²SCAN+rVV10, of the electrons alone, at long wavelengths"], "in_general": "Perturbation theory in the chosen functional, with no U, gives the electrons' response to a uniform field, with local fields and exchange and correlation. The structure and magnetic order stay the ground state's, so a difference between functionals is the electrons' alone. Against about 20 crystals' measurements, the mean permittivity in PBEsol was typically 10% high, in r²SCAN 4% high and in HSE06 2% off, more at narrow gaps. Our DFT code, or in a repeat VASP, gives the permittivity and the Born charges, and our own scripts impose the crystal's symmetry and the charges' sum rule, and take square roots for the indices."}, "notes": ["Our DFT code calculated the response to a field by perturbation theory in HSE06, on the structure from r²SCAN+rVV10."], "values": {"electronic_permittivity_in_HSE06": 3.19, "refractive_index_in_HSE06": 1.785, "birefringence_in_HSE06": 0}, "structure": {"cell": {"a": 4.537}, "sites": [["Cs", "1a", 0, 0, 0], ["I", "1b", 0.5, 0.5, 0.5]], "relaxed_in": "r²SCAN+rVV10", "starting_structure": "a measured one from the Crystallography Open Database"}, "notes_on_the_results": {"notes": ["Electronic permittivity ε∞, with the ions held: 3.19. Well below the gap and above the vibrations, the mean gives a refractive index of 1.785.", "Born charges in e, as means over directions: Cs +1.30, I −1.30."]}, "run_times": {"this_calculation": ["Our DFT code, HSE06 single point (2 atoms, 32 k-points): 10 s on 16 vCPUs (Intel Xeon).", "Our DFT code, HSE06 DFPT permittivity and Born charges with their ground state (2 atoms, 32 k-points, 32-point k-mesh for the field's response in a reduced basis, 3×3×3 k-mesh for the exact exchange in that response): 55 s on 16 vCPUs (Intel Xeon).", "Together these used 17 vCPU-minutes."]}}